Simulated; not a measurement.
{"material": "amorphous Sb₂₂Ge₁₉Te₅₉", "family": "selector and phase-change alloys", "design": {"base": "Te", "second": "Sb", "second_percent": 22, "third": "Ge", "third_percent": 19, "fourth": null, "fourth_percent": 0}, "nominal_atomic_percent": {"Ge": 19.0, "Sb": 22.0, "Te": 59.0}, "method": "A learned potential (a NEP) cooled 6 melts of about 100 atoms (starting temperature 1200 K) at 2.1 to 6.3 K/ps, under 0.3 GPa, and another, PET-MAD, annealed them. r²SCAN+rVV10 then relaxed each glass's atoms and volume at 0 K. The melts were cooled under a load, which was chosen to bring six trial glasses near their measured densities. So fast a quench leaves more disorder than a real glass has, and the composition may really crystallise or unmix. The cells were relaxed in r²SCAN+rVV10 at one k-point, without spin, first by VASP and then more tightly by our DFT code, which moved a cell's atoms by up to 1.21 Å. The density, the neighbours, the spectrum and HSE06's levels are our DFT code's, of the cells as it left them. The moduli, the formation energy and any dielectric constant are VASP's, of the cells as VASP had left them. A cell counts as relaxed if no force is over 0.15 eV/Å. A learned potential proposes how the ions follow a strain or a field, and directions in which it slides are pinned. That can leave one cell's modulus a fifth too high. The moduli are Voigt's averages, an upper bound. Neighbours are counted within 0.4 Å of the sum of their covalent radii but not across four-membered rings, and their means are over the atoms. The mean bond length averages each kind of bond's median. The formation energy is from the elements' crystals and molecules, whose runs had their own cutoff and k-meshes, with no correction. The electrons' responses are plain r²SCAN's. The spectrum is our DFT code's, of independent electrons on a 2×2×2 mesh, with the empty bands raised by HSE06's shift. Tauc's line is fitted where α is 100,000 to 400,000 per cm. The index is at 1550 nm, from that spectrum alone. The index leaves out the defects' absorption, below the Tauc gap or under 0.25 eV in r²SCAN. From that cut up to the foot of the range of Tauc's fit, or to 0.2 eV above the cut if that is higher, ε₂ is capped by a curve of Tauc's form, (1 − cut/E)², which is scaled to meet the spectrum there, so that ε₂ falls to zero with no step. That shape is a choice. The index's standard error holds the cut and the cap still. A nearly gapless cell's index can be a fifth from the others'. In plain r²SCAN the mean gap of the cells is 0.52 eV at Γ, but 0.39 eV on the spectrum's mesh, so a gap at Γ can overstate a cell's band gap.", "check_against_measurements": {"summary": "Against measurements on chalcogenide films and glasses, this method's mean error, and its root-mean-square error in a change, were: density 3% low and 4% (32 cases, and 1 with no value); Young's modulus 14% low and 20% (32 cases); index 7% high and 11% (18 cases); dielectric constant κ 4% high and 24% (8 cases, and 2 with no value); Tauc gap 22% low and 29% (27 cases). Over amorphous materials of all sorts, they were 1% high and 2% for 50 bond lengths, and 1% high and 13% for 53 coordination numbers. Between like materials the Tauc gap did no better than predicting no change. There were too few cases to judge dielectric constant κ. No formation energy or thermal conductivity was compared. The check didn't have the cap on the spectrum, or our DFT code's relaxation, spectra and levels, so the errors with those are untested.", "properties": {"density": {"bar": "met", "least_change_taken_as_resolved": "10%"}, "Young's modulus": {"bar": "missed, with an error in a change of 20%, against a bar of 13% and 44% for predicting no change", "least_change_taken_as_resolved": "22%"}, "refractive index": {"bar": "missed, with an error in a change of 11%, against a bar of 3.5% and 22% for predicting no change", "least_change_taken_as_resolved": "13%"}, "mean bond length": {"bar": "missed, with an error in a change of 2.7% among films, against a bar of 2% and 22% for predicting no change", "least_change_taken_as_resolved": "4%"}, "mean coordination number": {"bar": "missed, with an error in a change of 13% (15% among films), against a bar of 10% and 69% for predicting no change", "least_change_taken_as_resolved": "17%"}}, "failed": {"Tauc gap, between like materials": "an error in a change of 29%, against a bar of 9% and 24% for predicting no change"}}, "caution": "Some of these results are doubtful; see the notes after them.", "density_g_per_cm3": {"mean": 5.683, "standard_error": 0.044, "cells": 5}, "youngs_modulus_gpa": null, "refractive_index": {"mean": 4.791, "standard_error": 0.119, "cells": 5}, "tauc_gap_ev": {"mean": 0.658, "standard_error": 0.019, "cells": 5}, "mean_coordination": {"mean": 2.756, "standard_error": 0.028, "cells": 5}, "mean_bond_length_angstrom": {"mean": 2.793, "standard_error": 0.017, "cells": 5}, "formation_energy_ev_per_atom": {"mean": 0.027, "standard_error": 0.002, "cells": 5}, "reuss_lower_bound_on_youngs_modulus_gpa": null, "neighbours": {"Ge": {"Ge": {"number": 0.189, "median_distance_angstrom": 2.535}, "Sb": {"number": 0.137, "median_distance_angstrom": 2.736}, "Te": {"number": 3.116, "median_distance_angstrom": 2.688}}, "Sb": {"Ge": {"number": 0.118, "median_distance_angstrom": 2.736}, "Sb": {"number": 0.255, "median_distance_angstrom": 2.937}, "Te": {"number": 2.973, "median_distance_angstrom": 2.889}}, "Te": {"Ge": {"number": 1.003, "median_distance_angstrom": 2.688}, "Sb": {"number": 1.108, "median_distance_angstrom": 2.889}, "Te": {"number": 0.203, "median_distance_angstrom": 2.822}}}, "spectrum": {"note": "Near and below the gap it includes the defect states that so fast a quench leaves. There one cell's transition can dominate, and so coarse a mesh can exaggerate it.", "photon_energy_ev": [0.2, 0.7, 1.2, 1.7, 2.2, 2.7, 3.2, 3.7], "epsilon_2": [0.0, 1.176, 9.685, 16.714, 20.595, 19.752, 17.687, 14.816]}, "each_cells_hse06_gap_between_levels_at_gamma_ev": [0.837, 0.648, 0.717, 0.856, 0.779], "hse06_shift_of_the_spectrum_ev": 0.273, "each_cells_refractive_index": [4.629, 4.838, 5.217, 4.588, 4.659], "notes_on_the_results": {"why_null": "Values of youngs_modulus_gpa and reuss_lower_bound_on_youngs_modulus_gpa that aren't known to be sound are left out.", "remarks": ["5 of the 6 melts showed Bragg peaks at first, and ended amorphous only when cooled again, faster.", "1 of the 6 melts ended with crystallites or stacked layers, and is left out.", "Cell 1 gave no response to a field. As VASP had left it, its Born charges missed their sum rule by over 0.1 e an atom, as a stalled run's can, and it is left out.", "Cell 3 gave no response to a field. As VASP had left it, its Born charges missed their sum rule by over 0.1 e an atom, as a stalled run's can, and it is left out.", "HSE06's highest filled and lowest empty levels at Γ may be a defect's.", "HSE06's shift is how much further apart it puts the six levels on each side of the gap, on average, than r²SCAN does.", "Tauc's line is fitted to the cells' mean r²SCAN spectrum of independent electrons, raised by HSE06's shift, where α is 100,000 to 400,000 cm⁻¹.", "The cells that have a spectrum have a mean density of 5.683 g/cm³.", "These cells' mean spectrum absorbs at the index's wavelength (α is about 20,000 cm⁻¹, before any cap), so that figure is the real part.", "The index depends on the place and the shape of its cut. With a linear ramp from 0.2 eV below the cut to 0.2 eV above it, in place of the cap, it would be 4.831."]}, "run_times": ["melt and quench on a learned NEP in LAMMPS, and an anneal on PET-MAD-S 1.6, 6 runs (100 atoms): 1,496 to 1,924 s each on 4 vCPUs (AMD EPYC).", "r²SCAN+rVV10 relaxation in our DFT code, 5 runs (100 atoms): 70 to 304 s each on 8 vCPUs (AMD EPYC, Intel Xeon).", "r²SCAN optical spectrum and HSE06 levels in our DFT code, 5 runs (100 atoms): 134 to 298 s each on 16 vCPUs (AMD EPYC, Intel Xeon)."]}